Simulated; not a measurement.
{"formula": "HoPt3", "space_group": "Pm-3m", "property": "relaxed structure and ground state", "method": {"name": "AM05", "program": "VASP 6.6.1", "in_general": "The crystal is relaxed with density functional theory in VASP, a plane-wave PAW code, using AM05, a GGA functional, with spin. DFT starts from a learned potential's guess (PET-MAD or PET-OMat) where that lies near the starting structure, and from the starting structure too where the guess goes far. A few collinear magnetic orders are tried wherever a moment survives, and the relaxation keeps the starting symmetry unless such an order lowers it. All this is at 0 K, for perfectly ordered crystals, without zero-point energy, spin–orbit coupling, a Hubbard U or long-range dispersion forces. VASP gives the energies, forces and stresses, and our own optimiser moves the atoms and the cell, with the stress corrected for the finite cutoff.", "caveats": ["Holding 4f in the core can leave false steps in formation energy against La and Lu, which keep it in the valence. We haven't measured them in AM05. A frozen 4f shell overstates the lanthanides' contraction. In our r²SCAN tests against measured cells, insulators' volumes were typically 2% too large with Pr or Nd and 1 to 2% too small with Dy to Tm, against 0.5% too large with Y, La or Lu.", "Our PAW files hold the 4f electrons of Ho in the core, as those of a trivalent ion, so its 4f moments and levels are left out unless a method treats that shell by name."]}, "notes": ["Ho is calculated as trivalent, with its 4f electrons held in the core, so their moment and levels are left out.", "Holding 4f in the core can leave false steps in formation energy against La and Lu, which keep it in the valence. We haven't measured them in AM05. A frozen 4f shell overstates the lanthanides' contraction. In our r²SCAN tests against measured cells, insulators' volumes were typically 2% too large with Pr or Nd and 1 to 2% too small with Dy to Tm, against 0.5% too large with Y, La or Lu."], "values": {"volume_Å3_per_atom": 16.48, "density_g_per_cm3": 18.9, "formation_energy_eV_per_atom": -1.03, "band_gap_eV": 0.0, "magnetic_order_without_4f_moments": "none"}, "structure": {"cell": {"a": 4.039}, "sites": [["Ho", "1a", 0, 0, 0], ["Pt", "3c", 0, 0.5, 0.5]], "relaxed_in": "AM05", "starting_structure": "a measured one from the Crystallography Open Database", "before_relaxation": {"space_group": "Pm-3m", "cell": {"a": 4.058}, "sites": [["Ho", "1a", 0, 0, 0], ["Pt", "3c", 0, 0.5, 0.5]]}}, "measured": ["Measured at an unlisted temperature: a = 4.058 Å (Moriarty et al., Acta Crystallographica 19, 285, 1965; COD 2310228). The relaxed volume is 1.4% smaller."], "notes_on_the_results": {"notes": ["Relaxed HoPt₃: space group Pm-3m, 4 atoms in the primitive cell, 16.48 Å³ per atom, 18.90 g/cm³", "Neighbours: Ho has 12 Pt at 2.86 Å [cuboctahedron]. Pt has 4 Ho at 2.86 Å and 8 Pt at 2.86 Å [cuboctahedron].", "Formation energy: −1.030 eV per atom, from hcp Ho (space group P6_3/mmc) and fcc Pt (space group Fm-3m).", "Magnetism: no moments. No lower state came from starting with parallel spins. Ho's 4f moment is left out, since its 4f electrons are held in the core.", "Band gap (AM05): none, so it is a metal. The density of states at the Fermi level, averaged over about 0.1 eV, is 0.75 per eV per atom."]}, "run_times": {"this_calculation": ["VASP, AM05 single point, 3 runs (4 atoms, light settings): from 13 s (500 k-points) to 25 s (500 k-points, spin-polarised) on 16 vCPUs, summing to 57 s.", "The learned potential PET-OMat, finite-difference Hessian to precondition DFT's relaxation, 2 runs (4 atoms): 8 to 9 s each on 4 vCPUs (AMD EPYC).", "VASP, AM05 relaxation, 2 runs (4 atoms): 39 s (250 k-points, 4 steps) and 60 s (13×13×13 k-mesh, 3 steps) on 16 vCPUs (AMD EPYC).", "VASP, AM05 single point with band energies (4 atoms, 686 k-points, bands at 78 k-points): 23 s on 16 vCPUs (AMD EPYC).", "Together these used 49 vCPU-minutes."]}}